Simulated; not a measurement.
{"formula": "PdSi3P2", "space_group": "P1", "property": "effective masses", "method": {"name": "r²SCAN without spin–orbit coupling or phonons, as the bare bands' conductivity masses, averaged over each edge's carriers at 300 K", "program": "The DFT code and BoltzTraP2 26.3.1"}, "notes": ["A carrier's mass is the harmonic mean over directions.", "The distance to the next band is the least at one k-point, among the states within 0.1 eV of the edge.", "Coordinates of k are in the reciprocal axes of the conventional cell."], "caution": "Some of these results are doubtful; see the notes after them.", "structure": {"cell": {"a": 4.85, "b": 5.545, "c": 8.098, "alpha": 91.87, "beta": 93.23, "gamma": 108.1}, "sites": [["Pd", "1a", 0, 0, 0], ["Pd", "1a", 0.1436, 0.2787, 0.4409], ["Si", "1a", 0.2051, 0.736, 0.8371], ["Si", "1a", 0.32, 0.0296, 0.2464], ["Si", "1a", 0.4994, 0.3067, 0.6749], ["Si", "1a", 0.7111, 0.6155, 0.111], ["Si", "1a", 0.8085, 0.2443, 0.1962], ["Si", "1a", 0.8124, 0.8882, 0.5132], ["P", "1a", 0.3404, 0.4058, 0.921], ["P", "1a", 0.4399, 0.6766, 0.3257], ["P", "1a", 0.6425, 0.9798, 0.7578], ["P", "1a", 0.9401, 0.5543, 0.6038]], "relaxed_in": "r²SCAN", "starting_structure": "a calculated one from the Alexandria database"}, "values": {"electron_mass_mₑ": 0.21, "electron_masses_by_direction_mₑ": {"at 9° from [1−1−1]": 0.11, "at 13° from [101]": 0.21, "at 12° from [110]": 1.4}, "electron_density_of_states_mass_mₑ": 0.31, "effective_density_of_conduction_states_at_300_K_per_cm3": 4.3e+18, "conduction_bottom_at": "Γ", "distance_to_the_next_conduction_band_eV": 0.87, "hole_mass_mₑ": 0.32, "hole_masses_by_direction_mₑ": {"at 18° from [101]": 0.17, "at 20° from [1−10]": 0.48, "at 16° from [11−1]": 0.86}, "hole_density_of_states_mass_mₑ": 0.67, "effective_density_of_valence_states_at_300_K_per_cm3": 1.4e+19, "valence_top_at": "near k = (−0.58, 0.36, 0.19)", "distance_to_the_next_valence_band_eV": 0.25}, "ground_state": {"method": "r²SCAN", "program": "dft", "energy_above_hull_meV_per_atom": 7, "magnetic_order": "none"}, "notes_on_the_results": {"notes": ["The gap of these bands, 0.11 eV, is well under HSE06's with spin–orbit coupling, 0.35, so a light band's mass is probably too light.", "The remaining notes are on the crystal's structure and ground state.", "In r²SCAN, a gap as narrow as this crystal's is often half the real one, or less."], "on_the_method": {"known_error": "These bands' gap is far from HSE06's, which our tests don't cover, and a light band's mass can then be off by a factor of two or more."}}, "run_times": {"this_property": ["r²SCAN single point with band energies, 5 runs (12 atoms, 120 k-points): from 16 s (bands at 320 k-points) to 26 s (bands at 146 k-points) on 16 vCPUs (AMD EPYC), summing to 1.8 min.", "r²SCAN single point with band energies (12 atoms, 120 k-points, bands at 1 k-point): 24 s on 4 vCPUs (AMD EPYC).", "BoltzTraP2, band interpolation and Boltzmann transport (12 atoms, 3 bands, 664 irreducible k-points): 9 s on 4 vCPUs (AMD EPYC).", "Together these used 30 vCPU-minutes."]}}